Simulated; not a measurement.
{"formula": "Tl3Co2PaO6", "space_group": "C2/m", "property": "refractive index and optical absorption", "method": {"name": "r²SCAN+U by independent particles, moved to HSE06's gap, without excitons, local fields, phonons or spin–orbit coupling", "program": "dft", "known_error": "We have no test on magnets, and in our tests on 54 other crystals with direct gaps over 1.2 eV, it missed the refractive index measured below the gap by 3% on average."}, "notes": ["Spin–orbit coupling, which is left out, narrows the band gap by an estimated 0.13 eV, and may move the onsets by as much.", "The onsets share the error of HSE06's gap. In our tests on 44 magnetic insulators of 3d metals, HSE06 missed the measured gap, mostly an edge of absorption, by 0.7 eV on average, and was usually too wide.", "The remaining notes are on the crystal's structure and ground state.", "Few compounds of Pa have been made, so a missing competing phase is likelier than usual.", "In our tests on oxides, the gap in r²SCAN with a U missed measured ones by 0.5 eV on average, and was about as often too wide as too narrow.", "With spin–orbit coupling a gap in r²SCAN+U is usually too narrow, so it needn't be nearer the real one than the gap without.", "r²SCAN+U can choose the wrong magnetic order, or give one to a crystal that really has none."], "structure": {"cell": {"a": 5.66, "b": 9.811, "c": 6.754, "beta": 106.08}, "sites": [["Tl", "2a", 0, 0, 0], ["Tl", "4g", 0, 0.329, 0], ["Co", "4h", 0, 0.1665, 0.5], ["Pa", "2d", 0, 0.5, 0.5], ["O", "4i", 0.2211, 0, 0.6686], ["O", "8j", 0.2239, 0.3322, 0.6702]], "relaxed_in": "r²SCAN+U (U = 2.3 eV on Co)", "starting_structure": "a calculated one from the Alexandria database"}, "values": {"refractive_index_at_long_wavelengths": 2.83, "electronic_permittivity": 8.01, "refractive_index_at_589_nm": 3.39, "refractive_index_at_589_nm_by_polarisation": {"nearly perpendicular to the ab plane": 2.99, "along b": 3.55, "at 3° from a": 3.62}, "birefringence_at_long_wavelengths": 0.294, "birefringence_at_589_nm": 0.627, "abbe_number": null, "onset_of_direct_absorption_at_1_per_μm_eV": 1.69, "onset_above_band_gap_eV": 0.61, "onset_of_direct_absorption_at_10_per_μm_eV": 2.0, "direct_absorption_at_589_nm_per_μm": 13, "efficiency_of_an_ideal_solar_cell_0.5_μm_thick_by_direct_absorption_percent": 16.4}, "ground_state": {"method": "r²SCAN+U", "program": "dft", "energy_above_hull_meV_per_atom": 124, "magnetic_order": "antiferromagnetic"}, "notes_on_the_results": {"notes": ["Every transition is moved up by 0.41 eV, which makes the least direct gap 1.49 eV, as in HSE06. The band gap in HSE06 is 1.08 eV, and without phonons nothing is absorbed between the two.", "The transition across r²SCAN+U's least direct gap is forbidden or nearly so: its Kane energy 2|p|²/m is under 0.01 eV. The first transition at that point whose mean Kane energy is 1 eV or more lies 1.11 eV higher.", "The polarisations' onsets lie close together: their spread, from where one reaches 1 per μm to where all do, is 0.03 eV.", "Up to 8 eV, the mean ε₂, smoothed by 0.1 eV, has peaks of 7.0 at 2.7 eV and 7.0 at 5.2 eV.", "Light of 589 nm lies above the direct gap, so the index there is the real part of a complex one, which we haven't tested and which can change fast with the wavelength. The mean index doesn't rise from 656 nm to 486, where it is 3.46 and 3.26, so it has no Abbe number.", "Sunlight (AM1.5G) offers 44.7 mA/cm² above the band gap of 1.08 eV, of which a film 500 nm thick on a mirror, with no reflection at its front, absorbs 23.3 by direct transitions. With only the radiative loss of a perfect absorber with that gap, a film's efficiency would be 16.4%. With so indirect a gap a real film also absorbs with a phonon's help, as silicon does, and could be far more efficient.", "In a magnet one shift for all transitions is crude, and those within an ion's own shell, which colour many such crystals, are missing. If p, d or f levels of Tl and Pa form a band edge, spin–orbit coupling mixes them, which can brighten a weak or forbidden transition, though not one that parity forbids. r²SCAN+U misplaces the f levels of Pa, so the transitions from or to them are unreliable."]}, "run_times": {"this_property": ["HSE06 single point with band energies, 2 runs (24 atoms, 30 k-points, bands at 6 k-points, spin-polarised): 12 to 14 min each on 16 vCPUs (Intel Xeon).", "PBEsol+U single point, 2 runs (24 atoms, 9 k-points, spin-polarised): 9 to 30 s each on 4 vCPUs.", "PBEsol+U search for the lowest filling of the orbitals (24 atoms, 9 k-points, spin-polarised, light settings): 58 s on 4 vCPUs (Intel Xeon).", "r²SCAN+U single point with independent-particle optics, 2 runs (24 atoms, 120 k-points, spin-polarised): 1.7 min (1 k-point for the optics, 76 empty bands) and 48 min (120 empty bands, k·p interpolation between the k-points) on 16 vCPUs (Intel Xeon).", "Together these used 20 vCPU-hours."]}}